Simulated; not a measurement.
{"material": "Mo₃P on Ge(110)", "family": "metallic compounds on silicon and germanium", "design": {"semiconductor": "Ge", "face": "(110)", "contact": "Mo3P"}, "name": "Mo₃P on Ge(110)", "semiconductor": "Ge", "semiconductor_face": "(110)", "contact": "Mo3P", "contact_structure": "relaxed from COD 4333614", "contact_space_group": "I-42m", "spin": "none, so any magnetic order is left out", "terminating_element": null, "segregated_element": null, "method": "Periodic cells of alternating semiconductor and contact, each with two interfaces and its own orientation of the contact, which takes the strain. The learned potential PET-MAD chose each cell's endings and arrangement. Our DFT code then relaxed all but the semiconductor's middle in r²SCAN (PAW, 480 eV). A barrier joins r²SCAN's Fermi level to the bulk's HSE06 band edges through the electrostatic potential in that middle, with spin–orbit coupling in the valence edge. It and the interface energy are means of the cell's two interfaces. The interface energy is against the bulk semiconductor and the strained contact, whose strain energy is the learned potential's, at the chemical potentials given, which are in the middle of any range that is left free, and against the pure element for any added atoms. That with no reservoir has each cell at the potentials that favour it least, of those that the two crystals allow. A relaxation has settled once its forces are under 0.12 eV/Å and the next step promises under 0.03 eV, or once they are under 0.35 eV/Å and two steps have gained under 0.03 eV.", "check_against_measurements": {"summary": "This method failed its comparison with measurements on such contacts. Against published barriers of 12 compound contacts on Si and Ge, half of them sputtered nitrides and most with one reading, it was 0.30 eV off (root mean square). The difference between two contacts was 0.36 eV off, which is worse than the 0.26 eV of predicting none, and had the right sign in only 7 of 18 pairs that differ by 0.2 eV or more. Three of the nitrides, including the worst miss, had an amorphous layer at the interface, which the calculation lacks, but it fails without them too. SiGe and interface energies are unchecked. So these values are this method's, and aren't known to be a real contact's.", "properties": {}}, "known_limit": "In the comparison with measurements, six of the seven contacts on Ge whose electron barriers were calculated under 0.35 eV measure 0.49 to 0.60 eV. So a low calculated electron barrier on Ge, or a high one for holes, is probably not a real contact's.", "notes": ["with one cell, the barrier is that of the arrangement found, and another search could give a different one", "every interface is clean and at 0 K; the search lets the outer 3 to 4 Å of each crystal mix, which for a reactive metal can take up most or all of the contact, as that may be only 11 Å thick", "the search is short and can miss the lowest arrangement, and the barriers have no image lowering or band bending", "the k-mesh is shifted to leave out the zone's centre, so states at a band's very edge aren't sampled; a negative barrier means that the Fermi level lies in the band, and its size is rough", "VASP supplied the band edges' small steps from the k-mesh to the true extrema, and the spin–orbit shift"], "caution": "Some of these results are doubtful; see the notes after them.", "electron_barrier_eV": 0.67, "hole_barrier_eV": -0.01, "hse06_band_gap_eV": 0.65, "interface_energy_J_per_m2": 1.11, "interface_energy_with_no_reservoir_J_per_m2": 1.36, "values_are": "means over the cells", "cells_without_a_result": 0, "barrier_standard_error_eV": 0.14, "barrier_standard_error_is": "from the 0.14 eV by which such a contact's cells usually scatter", "chemical_potentials_against_the_elements_eV": {"Ge": 0.0, "Mo": -0.24, "P": -0.72}, "cells": [{"contact_face": "(110)", "contact_strains_percent": [-3.8, -5.4], "area_angstrom2": 91.1, "formula": "Ge106Mo60P24", "electron_barrier_eV": 0.67, "hole_barrier_eV": -0.01, "interface_energy_J_per_m2": 1.11, "k_mesh": [4, 2, 1], "largest_force_eV_per_angstrom": 0.064, "relaxation_settled": true, "thickest_mixed_layer_angstrom": 0.0, "contact_atoms": 84, "contact_atoms_over_3.6_angstrom_from_the_semiconductors": 48, "structure_from_the_learned_potential": {"lattice_angstrom": [[4.013, 5.676, 0.0], [-12.04, 5.676, 0.0], [2.671, -3.791, 39.485]], "species": ["Mo", "Mo", "Mo", "Mo", "Mo", "Mo", "Mo", "Mo", "Mo", "Mo", "Mo", "Mo", "P", "P", "P", "P", "P", "P", "Mo", "Mo", "Mo", "Ge", "Ge", "Ge", "Ge", "Ge", "Ge", "Ge", "Ge", "Ge", "Ge", "Ge", "Ge", "Ge", "Ge", "Ge", "Ge", "Ge", "Ge", "Ge", "Ge", "Ge", "Ge", "Ge", "Ge", "Ge", "Ge", "Ge", "Ge", "Ge", "Ge", "Ge", "Ge", "Ge", "Ge", "Ge", "Ge", "Ge", "Ge", "Ge", "Ge", "Ge", "Ge", "Ge", "Ge", "Ge", "Ge", "Ge", "Ge", "Ge", "Ge", "Ge", "Ge", "Ge", "Ge", "Ge", "Ge", "Ge", "Ge", "Ge", "Ge", "Ge", "Ge", "Ge", "Ge", "Ge", "Ge", "Ge", "Ge", "Ge", "Ge", "Ge", "Ge", "Ge", "Ge", "Ge", "Ge", "Ge", "Ge", "Ge", "Ge", "Ge", "Ge", "Ge", "Ge", "Ge", "Ge", "Ge", "Ge", "Ge", "Ge", "Ge", "Ge", "Ge", "Ge", "Ge", "Ge", "Ge", "Ge", "Ge", "Ge", "Ge", "Ge", "Ge", "Ge", "Ge", "Ge", "Mo", "Mo", "Mo", "P", "P", "P", "P", "P", "P", "Mo", "Mo", "Mo", "Mo", "Mo", "Mo", "Mo", "Mo", "Mo", "Mo", "Mo", "Mo", "Mo", "Mo", "Mo", "Mo", "Mo", "Mo", "P", "P", "P", "P", "P", "P", "Mo", "Mo", "Mo", "Mo", "Mo", "Mo", "Mo", "Mo", "Mo", "Mo", "Mo", "Mo", "Mo", "Mo", "Mo", "Mo", "Mo", "Mo", "P", "P", "P", "P", "P", "P", "Mo", "Mo", "Mo", "Mo", "Mo", "Mo"], "cartesian_positions_angstrom": [[-8.227, 8.162, -16.812], [-5.592, 4.43, -16.805], [1.11, 6.294, -16.734], [2.498, 4.386, -15.544], [-4.265, 2.525, -15.56], [-7.072, 6.278, -15.464], [-4.384, 6.654, -15.21], [-6.932, 10.53, -15.164], [-8.169, 4.011, -15.196], [-1.464, 5.868, -15.112], [-1.66, 2.905, -15.033], [1.324, 2.009, -14.937], [-6.075, 8.351, -14.84], [0.299, 4.26, -14.645], [-0.723, 0.76, -14.62], [-2.5, 8.017, -14.673], [-3.419, 4.528, -14.555], [-9.048, 6.0, -13.961], [-5.674, 4.363, -13.774], [-8.164, 8.301, -13.772], [1.064, 6.301, -13.718], [-5.901, 6.709, -12.971], [-1.028, 7.562, -12.764], [3.109, 4.814, -12.618], [-8.155, 4.408, -12.319], [1.723, 2.521, -12.264], [-2.008, 2.916, -12.199], [0.151, 4.399, -11.932], [-4.052, 4.258, -11.844], [-6.331, 8.8, -11.755], [-1.904, 7.126, -10.23], [-8.091, 11.239, -10.226], [-10.106, 6.986, -10.117], [-8.038, 5.667, -10.105], [-1.942, 1.48, -10.077], [-3.973, 5.786, -9.943], [-6.055, 7.131, -9.924], [0.067, 5.715, -9.884], [-1.991, 8.5, -8.11], [-10.05, 8.446, -8.088], [-8.076, 9.938, -8.091], [-8.025, 4.261, -8.065], [-1.983, 2.85, -8.03], [-3.993, 4.268, -8.015], [0.025, 4.234, -7.974], [-6.049, 8.552, -7.962], [-6.02, 7.095, -6.02], [-2.007, 7.095, -6.02], [-10.033, 7.095, -6.02], [-2.007, 1.419, -6.02], [-8.027, 5.676, -6.02], [-4.013, 5.676, -6.02], [0.0, 0.0, -6.02], [0.0, 5.676, -6.02], [-8.027, 4.257, -4.013], [-4.013, 4.257, -4.013], [-8.027, 9.932, -4.013], [0.0, 4.257, -4.013], [-6.02, 8.514, -4.013], [-6.02, 2.838, -4.013], [2.007, 2.838, -4.013], [-2.007, 2.838, -4.013], [-6.02, 7.095, -2.007], [-2.007, 7.095, -2.007], [-10.033, 7.095, -2.007], [-2.007, 1.419, -2.007], [-8.027, 5.676, -2.007], [-4.013, 5.676, -2.007], [0.0, 0.0, -2.007], [0.0, 5.676, -2.007], [-8.027, 4.257, 0.0], [-4.013, 4.257, 0.0], [-8.027, 9.932, 0.0], [0.0, 4.257, 0.0], [-6.02, 8.514, 0.0], [-6.02, 2.838, 0.0], [2.007, 2.838, 0.0], [-2.007, 2.838, 0.0], [-6.02, 7.095, 2.007], [-2.007, 7.095, 2.007], [-10.033, 7.095, 2.007], [-2.007, 1.419, 2.007], [-8.027, 5.676, 2.007], [-4.013, 5.676, 2.007], [0.0, 0.0, 2.007], [0.0, 5.676, 2.007], [-8.027, 4.257, 4.013], [-4.013, 4.257, 4.013], [-8.027, 9.932, 4.013], [0.0, 4.257, 4.013], [-6.02, 8.514, 4.013], [-6.02, 2.838, 4.013], [2.007, 2.838, 4.013], [-2.007, 2.838, 4.013], [-6.02, 7.095, 6.02], [-2.007, 7.095, 6.02], [-10.033, 7.095, 6.02], [-2.007, 1.419, 6.02], [-8.027, 5.676, 6.02], [-4.013, 5.676, 6.02], [0.0, 0.0, 6.02], [0.0, 5.676, 6.02], [-6.054, 8.553, 7.962], [0.021, 4.234, 7.974], [-3.998, 4.268, 8.015], [-1.988, 2.851, 8.028], [-8.028, 4.26, 8.065], [-8.083, 9.936, 8.09], [-10.056, 8.443, 8.089], [-1.994, 8.499, 8.11], [0.058, 5.711, 9.885], [-6.063, 7.125, 9.918], [-3.98, 5.782, 9.946], [-1.95, 1.478, 10.068], [-8.043, 5.661, 10.107], [-10.113, 6.98, 10.117], [-8.103, 11.239, 10.224], [-1.912, 7.122, 10.231], [-6.333, 8.783, 11.756], [-4.058, 4.249, 11.838], [0.15, 4.394, 11.932], [-2.012, 2.904, 12.193], [1.726, 2.521, 12.261], [-8.162, 4.397, 12.313], [3.113, 4.811, 12.619], [-1.028, 7.547, 12.751], [-5.897, 6.702, 12.972], [1.055, 6.293, 13.726], [-8.171, 8.299, 13.78], [-5.678, 4.355, 13.772], [-9.06, 5.989, 13.95], [-3.421, 4.52, 14.553], [-2.507, 8.004, 14.661], [-0.735, 0.746, 14.636], [0.296, 4.244, 14.652], [-6.079, 8.349, 14.844], [1.32, 1.991, 14.938], [-1.664, 2.892, 15.036], [-1.465, 5.856, 15.114], [-8.172, 4.006, 15.192], [-6.936, 10.526, 15.174], [-4.394, 6.645, 15.206], [-7.088, 6.277, 15.459], [-4.276, 2.52, 15.549], [2.491, 4.365, 15.554], [1.108, 6.286, 16.736], [-5.6, 4.426, 16.794], [-8.232, 8.161, 16.83], [-9.476, 5.864, 17.204], [-0.105, 3.94, 17.129], [-2.779, 7.75, 17.195], [-0.293, 0.993, 17.141], [-2.981, 4.754, 17.141], [-5.654, 8.556, 17.265], [1.594, 2.332, 17.617], [-1.075, 6.1, 17.621], [-7.773, 4.236, 17.669], [-7.366, 10.207, 17.68], [-2.01, 2.611, 17.606], [-4.666, 6.397, 17.681], [2.427, 4.416, 18.424], [-4.252, 2.516, 18.413], [-6.927, 6.307, 18.464], [-9.18, 7.366, 19.766], [0.2, 5.459, 19.713], [-6.503, 3.584, 19.752], [0.376, 2.755, 19.741], [-2.304, 6.546, 19.724], [-8.995, 4.659, 19.767], [-11.369, 5.814, 19.764], [-1.998, 3.911, 19.699], [-4.678, 7.707, 19.772], [-7.186, 8.776, 19.781], [-1.82, 1.187, 19.717], [-4.505, 4.982, 19.737], [2.434, 4.414, 21.055], [-4.249, 2.514, 21.021], [-6.941, 6.315, 21.079], [-7.366, 10.185, 21.878], [-1.987, 2.611, 21.789], [-4.694, 6.421, 21.836], [1.599, 2.325, 21.863], [-1.085, 6.122, 21.81], [-7.773, 4.227, 21.887], [-0.102, 3.964, 22.279], [-2.786, 7.754, 22.298], [-9.476, 5.841, 22.36], [-0.307, 0.973, 22.332], [-2.975, 4.766, 22.224], [-5.649, 8.567, 22.36]]}, "structure_relaxed_in_r2scan": {"lattice_angstrom": [[4.013, 5.676, 0.0], [-12.04, 5.676, 0.0], [2.664, -3.814, 39.454]], "species": ["Mo", "Mo", "Mo", "Mo", "Mo", "Mo", "Mo", "Mo", "Mo", "Mo", "Mo", "Mo", "P", "P", "P", "P", "P", "P", "Mo", "Mo", "Mo", "Ge", "Ge", "Ge", "Ge", "Ge", "Ge", "Ge", "Ge", "Ge", "Ge", "Ge", "Ge", "Ge", "Ge", "Ge", "Ge", "Ge", "Ge", "Ge", "Ge", "Ge", "Ge", "Ge", "Ge", "Ge", "Ge", "Ge", "Ge", "Ge", "Ge", "Ge", "Ge", "Ge", "Ge", "Ge", "Ge", "Ge", "Ge", "Ge", "Ge", "Ge", "Ge", "Ge", "Ge", "Ge", "Ge", "Ge", "Ge", "Ge", "Ge", "Ge", "Ge", "Ge", "Ge", "Ge", "Ge", "Ge", "Ge", "Ge", "Ge", "Ge", "Ge", "Ge", "Ge", "Ge", "Ge", "Ge", "Ge", "Ge", "Ge", "Ge", "Ge", "Ge", "Ge", "Ge", "Ge", "Ge", "Ge", "Ge", "Ge", "Ge", "Ge", "Ge", "Ge", "Ge", "Ge", "Ge", "Ge", "Ge", "Ge", "Ge", "Ge", "Ge", "Ge", "Ge", "Ge", "Ge", "Ge", "Ge", "Ge", "Ge", "Ge", "Ge", "Ge", "Ge", "Ge", "Mo", "Mo", "Mo", "P", "P", "P", "P", "P", "P", "Mo", "Mo", "Mo", "Mo", "Mo", "Mo", "Mo", "Mo", "Mo", "Mo", "Mo", "Mo", "Mo", "Mo", "Mo", "Mo", "Mo", "Mo", "P", "P", "P", "P", "P", "P", "Mo", "Mo", "Mo", "Mo", "Mo", "Mo", "Mo", "Mo", "Mo", "Mo", "Mo", "Mo", "Mo", "Mo", "Mo", "Mo", "Mo", "Mo", "P", "P", "P", "P", "P", "P", "Mo", "Mo", "Mo", "Mo", "Mo", "Mo"], "cartesian_positions_angstrom": [[-8.197, 8.23, -16.812], [-5.55, 4.486, -16.787], [1.124, 6.337, -16.699], [2.508, 4.424, -15.435], [-4.308, 2.572, -15.478], [-7.084, 6.305, -15.455], [-4.361, 6.696, -15.252], [-6.908, 10.56, -15.171], [-8.135, 4.028, -15.158], [-1.462, 5.886, -15.103], [-1.639, 2.947, -15.035], [1.341, 2.01, -14.867], [-6.056, 8.379, -14.859], [0.298, 4.279, -14.595], [-0.707, 0.799, -14.577], [-2.494, 7.982, -14.489], [-3.407, 4.569, -14.567], [-9.024, 6.032, -13.947], [-5.677, 4.407, -13.79], [-8.156, 8.324, -13.783], [1.05, 6.351, -13.73], [-5.765, 6.743, -12.98], [-1.025, 7.589, -12.534], [3.055, 4.764, -12.435], [-8.143, 4.448, -12.295], [1.734, 2.519, -12.227], [-1.954, 2.951, -12.185], [0.209, 4.466, -11.905], [-4.032, 4.243, -11.839], [-6.3, 8.8, -11.776], [-1.93, 7.073, -10.146], [-8.129, 11.276, -10.131], [-10.108, 6.988, -10.108], [-8.031, 5.681, -10.087], [-1.949, 1.544, -10.053], [-4.017, 5.736, -9.926], [-6.051, 7.144, -9.931], [0.094, 5.734, -9.842], [-1.994, 8.509, -8.088], [-10.049, 8.445, -8.071], [-8.079, 9.92, -8.059], [-8.02, 4.263, -8.063], [-1.983, 2.87, -8.008], [-3.997, 4.258, -7.988], [0.036, 4.234, -7.953], [-6.042, 8.552, -7.964], [-6.02, 7.095, -6.02], [-2.007, 7.095, -6.02], [-10.033, 7.095, -6.02], [-2.007, 1.419, -6.02], [-8.027, 5.676, -6.02], [-4.013, 5.676, -6.02], [0.0, 0.0, -6.02], [0.0, 5.676, -6.02], [-8.027, 4.257, -4.013], [-4.013, 4.257, -4.013], [-8.027, 9.932, -4.013], [0.0, 4.257, -4.013], [-6.02, 8.514, -4.013], [-6.02, 2.838, -4.013], [2.007, 2.838, -4.013], [-2.007, 2.838, -4.013], [-6.02, 7.095, -2.007], [-2.007, 7.095, -2.007], [-10.033, 7.095, -2.007], [-2.007, 1.419, -2.007], [-8.027, 5.676, -2.007], [-4.013, 5.676, -2.007], [0.0, 0.0, -2.007], [0.0, 5.676, -2.007], [-8.027, 4.257, 0.0], [-4.013, 4.257, 0.0], [-8.027, 9.932, 0.0], [0.0, 4.257, 0.0], [-6.02, 8.514, 0.0], [-6.02, 2.838, 0.0], [2.007, 2.838, 0.0], [-2.007, 2.838, 0.0], [-6.02, 7.095, 2.007], [-2.007, 7.095, 2.007], [-10.033, 7.095, 2.007], [-2.007, 1.419, 2.007], [-8.027, 5.676, 2.007], [-4.013, 5.676, 2.007], [0.0, 0.0, 2.007], [0.0, 5.676, 2.007], [-8.027, 4.257, 4.013], [-4.013, 4.257, 4.013], [-8.027, 9.932, 4.013], [0.0, 4.257, 4.013], [-6.02, 8.514, 4.013], [-6.02, 2.838, 4.013], [2.007, 2.838, 4.013], [-2.007, 2.838, 4.013], [-6.02, 7.095, 6.02], [-2.007, 7.095, 6.02], [-10.033, 7.095, 6.02], [-2.007, 1.419, 6.02], [-8.027, 5.676, 6.02], [-4.013, 5.676, 6.02], [0.0, 0.0, 6.02], [0.0, 5.676, 6.02], [-6.045, 8.547, 7.966], [0.031, 4.23, 7.952], [-4.001, 4.257, 7.99], [-1.988, 2.866, 8.01], [-8.022, 4.26, 8.063], [-8.082, 9.915, 8.058], [-10.053, 8.441, 8.072], [-1.996, 8.505, 8.092], [0.088, 5.724, 9.844], [-6.06, 7.139, 9.936], [-4.022, 5.733, 9.931], [-1.955, 1.533, 10.051], [-8.039, 5.672, 10.089], [-10.114, 6.979, 10.109], [-8.134, 11.265, 10.132], [-1.934, 7.066, 10.151], [-6.322, 8.796, 11.78], [-4.04, 4.229, 11.837], [0.2, 4.451, 11.907], [-1.966, 2.927, 12.187], [1.719, 2.499, 12.236], [-8.159, 4.434, 12.296], [3.04, 4.746, 12.436], [-1.027, 7.577, 12.537], [-5.796, 6.732, 12.98], [1.04, 6.328, 13.735], [-8.174, 8.309, 13.795], [-5.692, 4.392, 13.785], [-9.043, 6.011, 13.95], [-3.417, 4.551, 14.55], [-2.508, 7.971, 14.494], [-0.724, 0.769, 14.602], [0.288, 4.255, 14.602], [-6.073, 8.362, 14.868], [1.327, 1.985, 14.881], [-1.65, 2.923, 15.031], [-1.474, 5.866, 15.09], [-8.154, 4.013, 15.167], [-6.918, 10.543, 15.2], [-4.377, 6.68, 15.241], [-7.104, 6.29, 15.46], [-4.313, 2.553, 15.465], [2.495, 4.392, 15.452], [1.117, 6.297, 16.707], [-5.567, 4.467, 16.772], [-8.206, 8.215, 16.832], [-9.453, 5.907, 17.192], [-0.093, 3.976, 17.092], [-2.757, 7.793, 17.145], [-0.29, 1.022, 17.088], [-2.965, 4.784, 17.11], [-5.633, 8.605, 17.261], [1.586, 2.356, 17.585], [-1.074, 6.144, 17.581], [-7.752, 4.283, 17.639], [-7.334, 10.262, 17.68], [-2.004, 2.637, 17.561], [-4.638, 6.457, 17.695], [2.443, 4.43, 18.385], [-4.237, 2.544, 18.386], [-6.91, 6.343, 18.473], [-9.161, 7.423, 19.741], [0.208, 5.512, 19.694], [-6.486, 3.638, 19.75], [0.354, 2.811, 19.718], [-2.315, 6.605, 19.703], [-9.003, 4.723, 19.763], [-11.372, 5.883, 19.753], [-2.003, 3.979, 19.648], [-4.681, 7.782, 19.788], [-7.174, 8.814, 19.776], [-1.822, 1.221, 19.701], [-4.493, 5.018, 19.722], [2.454, 4.436, 21.035], [-4.233, 2.546, 20.991], [-6.926, 6.327, 21.105], [-7.354, 10.212, 21.883], [-1.956, 2.664, 21.738], [-4.67, 6.467, 21.828], [1.607, 2.364, 21.862], [-1.062, 6.163, 21.816], [-7.778, 4.241, 21.89], [-0.079, 3.996, 22.292], [-2.764, 7.786, 22.287], [-9.458, 5.876, 22.369], [-0.287, 0.996, 22.319], [-2.95, 4.812, 22.205], [-5.644, 8.596, 22.396]]}}], "notes_on_the_results": {"notes": ["at hole barriers under 0.02 eV the Fermi level is inside r²SCAN's own valence band, whose holes may hold the barrier up", "the search could add or remove atoms at the chemical potentials given, as if from a reservoir, and the interface energy includes what that gained; had the two crystals been their only source, with pure elements left over, the same cells would give 1.36 J/m², or less if those elements reacted in turn"]}, "run_times": ["structure search with the learned potential PET-MAD (190 atoms): 1,253 s on 16 vCPUs (AMD EPYC).", "r²SCAN relaxation in our DFT code (190 atoms): 1,161 s on 16 vCPUs (Intel Xeon).", "r²SCAN single point in our DFT code (190 atoms): 348 s on 60 vCPUs (AMD EPYC)."]}